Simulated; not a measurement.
{"formula": "Y2Si", "space_group": "C2/m", "property": "a calculation that gave no result", "of": {"calculation": "the spins' linear response", "settings": {"transition": "Néel", "functional": "r2SCAN"}}, "method": {"name": "the spins' linear response, for the crystal as relaxed in r²SCAN", "program": "dft"}, "caution": "The crystal's structure or ground state is in some doubt; see the notes after the results.", "structure": {"cell": {"a": 11.248, "b": 4.177, "c": 8.12, "beta": 125.82}, "sites": [["Y", "4i", 0.0803, 0, 0.3566], ["Y", "4i", 0.3256, 0, 0.9255], ["Si", "4i", 0.3746, 0, 0.3444]], "relaxed_in": "r²SCAN", "starting_structure": "a calculated one from the Alexandria database"}, "ground_state": {"method": "r²SCAN", "program": "dft", "energy_above_hull_meV_per_atom": 100, "magnetic_order": "antiferromagnetic"}, "notes_on_the_results": {"notes": ["The calculation in r²SCAN gave no ordering temperature. The response couldn't be completed, as happens where a moment dies on the finer mesh or the state is unstable, so there are no values.", "The remaining notes are on the crystal's structure and ground state.", "Only some starts reach its moments, and DFT often gives such a metal moments that the real one lacks, so this one's may not be real."]}, "run_times": {"this_calculation": ["r²SCAN single point (6 atoms, 108 k-points, spin-polarised, light settings): 34 s on 4 vCPUs (Intel Xeon).", "r²SCAN single point with exchange couplings, stopped by an error (6 atoms, 648 k-points, spin-polarised): 84 s on 16 vCPUs (AMD EPYC).", "Together these used 25 vCPU-minutes."]}}